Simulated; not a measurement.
{"film": "amorphous Zn₂SiO₄", "gas": "H₂O", "bond": "Zn–O", "reaction": "Zn–O + H₂O → Zn–OH + H–O", "method": "Plane-wave PAW DFT in VASP 6.6.1, at Γ, in fixed periodic cells with one molecule and no spin. The learned potential PET-MAD, with D3(BJ), proposed paths from each bond's roomiest sides, chose the bonds that DFT repeats, and chose the optimiser's steps. r²SCAN+rVV10 converged every minimum and saddle on its own forces at 400 eV, and relaxed down both sides of each saddle. Vibrations, and the energies that an outcome or a doubt quotes, are also at those settings. The other energies are single points at those structures, at 600 eV and with harder PAW datasets for most non-metals, in r²SCAN+rVV10, r²SCAN, rev-vdW-DF2 and PBE0-D3(BJ), of which the last three may prefer other structures. The top and the products were also tried as a triplet and with opposed spins, in r²SCAN+rVV10.", "cells": "The film is modelled by 5 periodic cells, with no surface, which were chosen from 8 for a low energy and a wide gap. They were quenched from the melt, with springs to keep hot anions from pairing: 5 by the learned potential NEP89, under 1 GPa, at a median of about 8 K/ps. The learned potential PET-MAD-S 1.6 then annealed each briefly and kept whichever of 320 or more local disturbances lowered it, and r²SCAN+rVV10 relaxed it to zero stress. This record uses 3 of them, with their atoms relaxed again in VASP.", "atoms_in_a_cell": {"O": 64, "Si": 16, "Zn": 32}, "check_against_measurements": "These reactions missed our check against the literature, which is thin, and covers only H₂O and H₂ at Si–O, Ge–O, Si–Si and Si–N. With zero-point energies, r²SCAN+rVV10's lowest energies of reaction were 0.5 to 1.6 eV under four measured enthalpies, in silica, a sodium silicate and amorphous silicon, with one sign right. That mean error of 1.1 eV, or 530% of their size, misses both our first mark of 35% and the looser 0.3 eV that replaced it. Looking afterwards, we found each measured value between our lowest and typical ones, so these quickly made cells' most strained bonds are probably weaker than those that such measurements see. Only two of three measured orders were right, as H₂ came out harder to free from silicon than from its nitride. Two barriers met their mark of 25% on average, which says little: H₂'s release from silicon was 36% too high, and SiO₂'s typical barrier for H₂O matched a value that a model only extrapolates from the growth of cracks.", "known_errors": "In 14 such reactions of small molecules, all four functionals put the top too low against CCSD(T), by 0.16 to 0.23 eV on average (12 to 18%). So their agreement doesn't bound the error, and a rate may be 10³ to 10⁴ times too high at 25 °C, though tunnelling would raise the true one. Their energies of reaction were 0.03 to 0.05 eV off (4 to 8%). At 26 bonds in films, none of them a sulphide or selenide, our second DFT code agreed in r²SCAN+rVV10 to about 0.01 eV (1 to 2%). So did a 2×2×2 mesh, but for In₂O₃ and silicon's Si–Si, where it was 0.05 to 0.08 eV higher (3 to 13%). The search can miss the molecule's lowest pose near a bond, which leaves a barrier too low. The rest is by the learned potential. In a cell twice as wide, tops moved by 0.05 eV on average (3%) and products by 0.08 eV (13%), mostly down. The choice of random bonds leaves a typical value unsure by about 0.2 eV (11% of a top, and 27% of an energy of reaction), and a lowest value depends on these cells' few most strained bonds. The search is less sure in a film with a metal. In three of six such cases, twice the effort found a top or products 0.3 to 0.4 eV lower (about half the lowest values' mean size). It moved medians by up to 0.4 eV (45% of their mean size) for H₂O, and by up to 1.9 eV (160%) for HBr in Al₂O₃, so a large molecule's typical values in a dense film mean little.", "definitions": "The molecule H–Y splits across one of the film's bonds M–X, to give M–Y and X–H. Here M is Zn, X is O, and Y is the molecule's O. At a metal, Y usually ends among several cations, of which M is only one and needn't be the nearest, so a film's different bonds can give much the same products. Energies over the free gas include the strain of making room in a cell of fixed volume, which a surface would spare, and which can outweigh the bonds' own energies in a dense film or for a large molecule. The molecule reacts alone, inside the film. A second molecule, a surface, a charge or a radical can lower the barrier greatly. Other reactions, as where H goes to an atom that isn't bonded to M, weren't searched, and may be easier or end lower. These products too may lie lower once they have moved further apart. The top is the path's highest saddle, and the barrier counts from the lowest minimum found before it, which is usually the intact molecule near the bond or bound to M. Its way through the film to that minimum isn't included, and may be the slower step. The potential also proposed other forms of the molecule and of the products near the path's two ends, and the ways between those and the path weren't followed. The energy of reaction is that of the products' lowest form found. Where the film relaxed lower once the gas was taken away, energies count from that. Rates are for one bond, by harmonic transition-state theory, with no tunnelling or back reaction. Only the molecule, M, X and X's own H vibrate, none more softly than 60 cm⁻¹. A prefactor goes with the barrier as given, and so holds the zero-point term. The rate at 1 bar is the rate once there times the chance that a molecule is there, in equilibrium with an ideal gas, and free energies have each gas at 1 bar. The film needn't last at these temperatures.", "search": "The cells have 352 such bonds. The potential searched 24 at random, and 24 more whose tops or products were their cell's lowest in a quicker look at the rest. At the random ones it found a saddle at 13, products that didn't last at 6, the molecule splitting at another bond first at 2, no path at 2 and the molecule falling apart once it was put there at 1. Those counts aren't DFT's. At each bond with a barrier the potential then tried eight more poses of the intact molecule, and any in which the film had moved far or settled was passed over. DFT relaxed the lowest if it looked likely to add at least 0.08 eV and a tenth to the barrier, beyond any lasting change of the film at the path's start. ", "summary_eV": {"the lowest top over the free gas": {"r²SCAN+rVV10": -0.83, "r²SCAN": -0.59, "rev-vdW-DF2": -0.53, "PBE0-D3(BJ)": -0.74, "note": "Of the 6 bonds studied, the molecule falls apart from a start with the bond already open at 1. The lowest start from which it falls apart lies about 0.7 eV under the free gas, in r²SCAN+rVV10. M and X stay bonded."}, "the barrier at the bond with the lowest top": {"r²SCAN+rVV10": 0.27, "r²SCAN": 0.26, "rev-vdW-DF2": 0.34, "PBE0-D3(BJ)": 0.26, "note": "Of the 6 bonds studied, the molecule falls apart from a start with the bond already open at 1. M and X stay bonded."}, "the lowest energy of reaction": {"r²SCAN+rVV10": -1.41, "r²SCAN": -1.16, "rev-vdW-DF2": -1.14, "PBE0-D3(BJ)": -1.28, "note": "A rearrangement of the film's own is taken out of it."}, "a typical top over the free gas": {"r²SCAN+rVV10": 0.98, "r²SCAN": 1.25, "rev-vdW-DF2": 1.2, "PBE0-D3(BJ)": 1.14, "note": "It's over 3 bonds. The potential found a path of this reaction's own at only 14 of 24 random bonds. M and X stay bonded at 1 of them. A doubt at one of them: The path's own end is only 0.01 eV under its top, so the way on to the products' lowest form may pass higher. A doubt at one of them: With the gas taken from the path's start, the film relaxes to a form 0.15 eV over its first, so energies over the bare film may be too high by as much, and the barrier off by as much. The path's own end is only 0.11 eV under its top, so the way on to the products' lowest form may pass higher."}, "a typical barrier": {"note": "None is given at a metal, where it would mostly measure dragging a bound molecule from another cation to a crowded bond."}, "a typical energy of reaction": {"r²SCAN+rVV10": 0.26, "r²SCAN": 0.53, "rev-vdW-DF2": 0.51, "PBE0-D3(BJ)": 0.38, "note": "It's over 3 bonds. The potential found a path of this reaction's own at only 14 of 24 random bonds. M and X stay bonded at 1 of them. A doubt at one of them: With the gas taken from the path's start, the film relaxes to a form 0.15 eV over its first, so energies over the bare film may be too high by as much, and the barrier off by as much."}}, "methods_agree_on": {"the sign of the lowest energy of reaction": true, "the sign of a typical energy of reaction": true, "the order of the bonds' tops": false, "the order of their energies of reaction": true}, "bonds": [{"cell": 1, "atoms_M_and_X": [86, 63], "chosen_for": "being typical", "outcome": "The path has one saddle. With the rest of the film held, the reacting atoms have no unstable vibration at the top, so their softest stands in for it, and any rate is rougher. The products' lowest form is 0.92 eV under the path's own end.", "over_the_free_gas_and_the_bare_film_eV": {"before the top": {"r²SCAN+rVV10": 0.48, "r²SCAN": 0.76, "rev-vdW-DF2": 0.82, "PBE0-D3(BJ)": 0.59}, "top": {"r²SCAN+rVV10": 1.13, "r²SCAN": 1.41, "rev-vdW-DF2": 1.4, "PBE0-D3(BJ)": 1.27}, "products": {"r²SCAN+rVV10": 0.17, "r²SCAN": 0.43, "rev-vdW-DF2": 0.51, "PBE0-D3(BJ)": 0.25}}, "barrier_eV": {"r²SCAN+rVV10": 0.65, "r²SCAN": 0.65, "rev-vdW-DF2": 0.58, "PBE0-D3(BJ)": 0.68}, "r²SCAN+rVV10": {"zero-point_energies_to_add_eV": {"before the top": 0.14, "top": 0.05, "products": 0.13}, "bare_film": {"M's_neighbours_Å": "O 1.97, O 2.05, O 2.07, O 2.07, O 2.17", "X's_neighbours_Å": "Si 1.65, Zn 2.07, Zn 2.10, Zn 2.26", "angles_at_X_from_M_degrees": [96, 117, 121], "distances_Å": {"M–X": 2.07}, "Bader_charges": {"M": 1.36, "X": -1.48}, "gap_at_Γ_eV": {"r²SCAN+rVV10": 2.72, "PBE0-D3(BJ)": 4.84}}, "before the top": {"distances_Å": {"M–X": 3.42, "M–Y": 2.04, "Y–H": 1.02, "X–H": 1.46}, "Bader_charges": {"M": 1.36, "X": -1.49, "Y": -1.36, "H": 0.65}, "Y's_neighbours_Å": "H 1.00, H 1.02, Zn 2.04", "other_bonds_changed": {"made": {"O–Zn(M)": 1}, "parted": {"O–Zn(M)": 1, "O–Zn": 1}}, "gap_at_Γ_eV": {"r²SCAN+rVV10": 2.84, "PBE0-D3(BJ)": 4.94}}, "top": {"distances_Å": {"M–X": 2.71, "M–Y": 2.08, "Y–H": 1.22, "X–H": 1.15}, "Bader_charges": {"M": 1.37, "X": -1.49, "Y": -1.3, "H": 0.64}, "other_bonds_changed": {"made": {"Zn–O(Y)": 1}, "parted": {"O(X)–Zn": 1}}, "gap_at_Γ_eV": {"r²SCAN+rVV10": 2.79, "PBE0-D3(BJ)": 4.89}}, "products": {"distances_Å": {"M–X": 3.83, "M–Y": 2.04, "Y–H": 3.01, "X–H": 1.0}, "Bader_charges": {"M": 1.39, "X": -1.5, "Y": -1.3, "H": 0.68}, "Y's_neighbours_Å": "H 0.98, Zn 2.02, Zn 2.04, Zn 2.12", "other_bonds_changed": {"made": {"O–Zn": 2, "Zn–O(Y)": 2}, "parted": {"O–Zn": 3, "O(X)–Zn": 1}}, "gap_at_Γ_eV": {"r²SCAN+rVV10": 2.77, "PBE0-D3(BJ)": 4.88}}, "atoms_about_M_at_the_top_Å": "Zn(M) 0.00 0.00 0.00; O -0.93 0.84 1.45; O 0.35 -1.98 -0.29; O(Y) 0.85 0.58 -1.81; O 1.93 -0.05 0.79; H(H) 0.25 1.60 -1.51; O -1.81 -0.04 -1.30; H 0.62 -0.17 -2.39; O(X) 0.02 2.55 -0.92; Zn -2.72 -0.30 0.46; Zn 2.28 -1.68 -0.49; Si -1.58 -0.47 -2.84; O -0.40 -1.65 -2.82; Zn -2.03 2.70 -0.34; Si 1.52 3.20 -0.60; O 2.61 -1.00 -2.31; O 2.05 3.01 0.94; O 2.73 2.34 -1.32; O -1.45 3.43 1.43; Zn 2.73 1.01 -2.76; O -1.08 0.71 -3.83; Zn -0.87 2.61 -3.39; O -2.38 3.01 -2.24; O 1.43 4.66 -1.27", "rates": {"25 °C": {"log10_prefactor_per_s": 14.0, "log10_rate_once_there_per_s": 3.1, "log10_rate_at_1_bar_per_s": -15.2, "its_range_over_the_methods": [-19.9, -15.2], "free_energy_of_reaction_eV": 0.75}, "400 °C": {"log10_prefactor_per_s": 13.5, "log10_rate_once_there_per_s": 8.6, "log10_rate_at_1_bar_per_s": -4.6, "its_range_over_the_methods": [-6.7, -4.6], "free_energy_of_reaction_eV": 1.41}, "900 °C": {"log10_prefactor_per_s": 13.3, "log10_rate_once_there_per_s": 10.5, "log10_rate_at_1_bar_per_s": -0.8, "its_range_over_the_methods": [-2.0, -0.8], "free_energy_of_reaction_eV": 2.25}}}, "doubts": ["Some of these results are doubtful; see the notes after them."], "notes_on_the_results": {"doubts": ["The path's own end is only 0.01 eV under its top, so the way on to the products' lowest form may pass higher."]}}, {"cell": 2, "atoms_M_and_X": [104, 55], "chosen_for": "being typical", "outcome": "The path has one saddle.", "over_the_free_gas_and_the_bare_film_eV": {"before the top": {"r²SCAN+rVV10": -0.41, "r²SCAN": -0.14, "rev-vdW-DF2": -0.07, "PBE0-D3(BJ)": -0.29}, "top": {"r²SCAN+rVV10": 0.69, "r²SCAN": 0.94, "rev-vdW-DF2": 1.07, "PBE0-D3(BJ)": 0.8}, "products": {"r²SCAN+rVV10": -0.04, "r²SCAN": 0.22, "rev-vdW-DF2": 0.39, "PBE0-D3(BJ)": 0.09}}, "barrier_eV": {"r²SCAN+rVV10": 1.1, "r²SCAN": 1.09, "rev-vdW-DF2": 1.14, "PBE0-D3(BJ)": 1.09}, "r²SCAN+rVV10": {"zero-point_energies_to_add_eV": {"before the top": 0.12, "top": 0.03, "products": 0.14}, "top's_imaginary_wavenumber_with_the_rest_of_the_film_held_per_cm": 330, "bare_film": {"M's_neighbours_Å": "O 1.96, O 1.97, O 2.00, O 2.04", "X's_neighbours_Å": "Si 1.64, Zn 1.93, Zn 1.96", "angles_at_X_from_M_degrees": [113, 121], "distances_Å": {"M–X": 1.96}, "Bader_charges": {"M": 1.38, "X": -1.47}, "gap_at_Γ_eV": {"r²SCAN+rVV10": 2.75, "PBE0-D3(BJ)": 4.85}}, "before the top": {"distances_Å": {"M–X": 1.94, "M–Y": 2.03, "Y–H": 1.02, "X–H": 3.1}, "Bader_charges": {"M": 1.38, "X": -1.47, "Y": -1.32, "H": 0.66}, "Y's_neighbours_Å": "H 1.02, H 1.02, Zn 2.03, Zn 2.12", "other_bonds_changed": {"made": {"Zn–O(Y)": 1}}, "gap_at_Γ_eV": {"r²SCAN+rVV10": 2.85, "PBE0-D3(BJ)": 4.96}}, "top": {"distances_Å": {"M–X": 2.0, "M–Y": 2.06, "Y–H": 1.12, "X–H": 1.29}, "Bader_charges": {"M": 1.39, "X": -1.5, "Y": -1.31, "H": 0.65}, "other_bonds_changed": {"made": {"O–Zn": 1, "Zn–O(Y)": 1}, "parted": {"O(X)–Zn": 1}}, "gap_at_Γ_eV": {"r²SCAN+rVV10": 2.86, "PBE0-D3(BJ)": 4.97}}, "products": {"distances_Å": {"M–X": 2.67, "M–Y": 1.9, "Y–H": 2.73, "X–H": 0.99}, "Bader_charges": {"M": 1.37, "X": -1.46, "Y": -1.27, "H": 0.66}, "Y's_neighbours_Å": "H 0.97, Zn 1.90, Zn 1.97, Zn 2.12", "other_bonds_changed": {"made": {"Zn–O(Y)": 2}}, "gap_at_Γ_eV": {"r²SCAN+rVV10": 2.75, "PBE0-D3(BJ)": 4.87}}, "atoms_about_M_at_the_top_Å": "Zn(M) 0.00 0.00 0.00; O -0.87 -1.69 0.24; O(X) 0.66 1.76 0.69; H(H) 1.40 1.43 -0.32; O(Y) 1.28 0.94 -1.32; O -1.64 0.88 -0.98; O 1.81 -0.98 0.70; H 2.03 0.39 -1.68; Si 3.21 -0.83 -0.13; Si 0.39 2.67 1.97; Zn 0.79 2.69 -2.02; O 2.94 -0.94 -1.72; O 0.13 1.69 3.22; O 0.18 1.71 -3.77; O -0.78 3.77 1.65; O 1.76 3.45 2.41; O 2.56 3.01 -2.53", "rates": {"25 °C": {"log10_prefactor_per_s": 14.3, "log10_rate_once_there_per_s": -4.2, "log10_rate_at_1_bar_per_s": -7.3, "its_range_over_the_methods": [-13.7, -7.3], "free_energy_of_reaction_eV": 0.56}, "400 °C": {"log10_prefactor_per_s": 13.7, "log10_rate_once_there_per_s": 5.5, "log10_rate_at_1_bar_per_s": -0.9, "its_range_over_the_methods": [-3.8, -0.9], "free_energy_of_reaction_eV": 1.22}, "900 °C": {"log10_prefactor_per_s": 13.6, "log10_rate_once_there_per_s": 8.9, "log10_rate_at_1_bar_per_s": 1.4, "its_range_over_the_methods": [-0.3, 1.4], "free_energy_of_reaction_eV": 2.06}}}}, {"cell": 3, "atoms_M_and_X": [81, 30], "chosen_for": "being typical", "outcome": "The path has one saddle. The barrier counts from another minimum of the molecule's, which lies 0.77 eV under the path's start. The molecule rests on another atom than M, and the barrier includes its move from there, where it may split more easily. With the rest of the film held, the reacting atoms have no unstable vibration at the top, so their softest stands in for it, and any rate is rougher. The products' lowest form is 0.35 eV under the path's own end. M and X stay bonded in the products.", "over_the_free_gas_and_the_bare_film_eV": {"before the top": {"r²SCAN+rVV10": -0.92, "r²SCAN": -0.66, "rev-vdW-DF2": -0.63, "PBE0-D3(BJ)": -0.78}, "top": {"r²SCAN+rVV10": 1.11, "r²SCAN": 1.4, "rev-vdW-DF2": 1.12, "PBE0-D3(BJ)": 1.35}, "products": {"r²SCAN+rVV10": 0.66, "r²SCAN": 0.95, "rev-vdW-DF2": 0.62, "PBE0-D3(BJ)": 0.8}}, "barrier_eV": {"r²SCAN+rVV10": 2.03, "r²SCAN": 2.06, "rev-vdW-DF2": 1.75, "PBE0-D3(BJ)": 2.13}, "r²SCAN+rVV10": {"zero-point_energies_to_add_eV": {"before the top": 0.12, "top": 0.1, "products": 0.09}, "bare_film": {"M's_neighbours_Å": "O 1.90, O 1.97, O 2.01, O 2.06", "X's_neighbours_Å": "Si 1.60, Zn 1.90, Zn 2.07", "angles_at_X_from_M_degrees": [113, 119], "distances_Å": {"M–X": 1.9}, "Bader_charges": {"M": 1.34, "X": -1.48}, "gap_at_Γ_eV": {"r²SCAN+rVV10": 2.74, "PBE0-D3(BJ)": 4.85}}, "before the top": {"distances_Å": {"M–X": 1.92, "M–Y": 5.5, "Y–H": 0.98, "X–H": 3.14}, "Bader_charges": {"M": 1.34, "X": -1.48, "Y": -1.25, "H": 0.61}, "Y's_neighbours_Å": "H 0.98, H 1.03, Zn 2.15, Zn 2.24", "other_bonds_changed": {"made": {"Zn–O(Y)": 1}}, "gap_at_Γ_eV": {"r²SCAN+rVV10": 2.73, "PBE0-D3(BJ)": 4.86}}, "top": {"distances_Å": {"M–X": 2.05, "M–Y": 2.14, "Y–H": 2.01, "X–H": 0.97}, "Bader_charges": {"M": 1.35, "X": -1.39, "Y": -1.28, "H": 0.59}, "other_bonds_changed": {"made": {"O–Zn": 3, "Zn–O(Y)": 1}, "parted": {"O–Zn(M)": 1, "O–Zn": 4, "O(X)–Zn": 1}}, "gap_at_Γ_eV": {"r²SCAN+rVV10": 2.44, "PBE0-D3(BJ)": 4.53}}, "products": {"distances_Å": {"M–X": 2.21, "M–Y": 1.99, "Y–H": 3.44, "X–H": 1.05}, "Bader_charges": {"M": 1.34, "X": -1.48, "Y": -1.25, "H": 0.66}, "Y's_neighbours_Å": "H 0.96, Zn 1.94, Zn 1.99", "other_bonds_changed": {"made": {"O–Zn": 4, "Zn–O(Y)": 1}, "parted": {"O–Zn": 5}}, "gap_at_Γ_eV": {"r²SCAN+rVV10": 2.4, "PBE0-D3(BJ)": 4.48}}, "atoms_about_M_at_the_top_Å": "Zn(M) 0.00 0.00 0.00; O -1.22 1.51 -0.26; O(X) 0.65 -1.91 0.38; O 1.50 0.06 -1.42; O(Y) 0.18 -0.18 2.12; H(H) 0.16 -1.98 1.21; O -1.14 -0.40 -2.25; H 0.56 0.63 2.49; Zn 2.60 1.22 -0.31; O -2.11 -1.30 1.51; O 2.84 -0.27 0.99; Si 2.30 -1.81 0.84; O 0.09 2.53 1.85; O 0.56 -2.81 -2.05; Zn 0.68 -1.71 3.35; Zn -1.53 -3.35 1.45; O 3.00 -2.66 -0.34; Si -2.44 -0.93 3.08; O 2.36 -2.37 2.33; Zn -1.15 2.05 3.45; O -2.00 0.42 3.87; O -0.02 -3.51 2.70; O 1.87 -0.52 4.38", "rates": {"25 °C": {"log10_prefactor_per_s": 13.0, "log10_rate_once_there_per_s": -21.2, "log10_rate_at_1_bar_per_s": -21.2, "its_range_over_the_methods": [-22.9, -16.6], "free_energy_of_reaction_eV": 1.2}, "400 °C": {"log10_prefactor_per_s": 13.1, "log10_rate_once_there_per_s": -2.1, "log10_rate_at_1_bar_per_s": -4.3, "its_range_over_the_methods": [-6.4, -4.3], "free_energy_of_reaction_eV": 1.83}, "900 °C": {"log10_prefactor_per_s": 13.2, "log10_rate_once_there_per_s": 4.5, "log10_rate_at_1_bar_per_s": -0.3, "its_range_over_the_methods": [-1.5, -0.3], "free_energy_of_reaction_eV": 2.64}}}, "doubts": ["Some of these results are doubtful; see the notes after them."], "notes_on_the_results": {"doubts": ["With the gas taken from the path's start, the film relaxes to a form 0.15 eV over its first, so energies over the bare film may be too high by as much, and the barrier off by as much.", "The path's own end is only 0.11 eV under its top, so the way on to the products' lowest form may pass higher."]}}, {"cell": 3, "atoms_M_and_X": [89, 40], "chosen_for": "a low top", "outcome": "With the bond already open, the molecule falls apart. It was let go from a structure that the potential had relaxed with the molecule held together, which is no minimum, and which r²SCAN+rVV10 at 400 eV puts about 0.7 eV under the free gas. A lower structure for the products was passed over, as it holds a rearrangement of the film's own, which is worth 0.22 eV with no gas. The steps' energies, and any difference from the path's start or end, don't allow for that.", "over_the_free_gas_and_the_bare_film_eV": {"products": {"r²SCAN+rVV10": -1.17, "r²SCAN": -0.9, "rev-vdW-DF2": -1.01, "PBE0-D3(BJ)": -1.0}}, "r²SCAN+rVV10": {"zero-point_energies_to_add_eV": {"products": 0.11}, "bare_film": {"M's_neighbours_Å": "O 1.88, O 2.07, O 2.09, O 2.17, O 2.31", "X's_neighbours_Å": "Si 1.59, Zn 1.88", "angles_at_X_from_M_degrees": [145], "distances_Å": {"M–X": 1.88}, "Bader_charges": {"M": 1.37, "X": -1.51}, "gap_at_Γ_eV": {"r²SCAN+rVV10": 2.74, "PBE0-D3(BJ)": 4.85}}, "products": {"distances_Å": {"M–X": 3.5, "M–Y": 1.92, "Y–H": 1.49, "X–H": 1.02}, "Bader_charges": {"M": 1.34, "X": -1.48, "Y": -1.26, "H": 0.67}, "Y's_neighbours_Å": "H 0.97, Zn 1.92, Zn 2.06", "other_bonds_changed": {"made": {"O–Zn": 5, "O(X)–Zn": 1, "Zn–O(Y)": 1}, "parted": {"O–Zn": 6}}, "gap_at_Γ_eV": {"r²SCAN+rVV10": 2.72, "PBE0-D3(BJ)": 4.82}}, "atoms_about_M_in_the_products_Å": "Zn(M) 0.00 0.00 0.00; O 1.49 1.16 -0.24; O(Y) -0.38 -1.34 1.32; O -0.37 -1.06 -1.66; O -1.02 1.73 0.58; H -0.33 -2.26 1.02; H(H) 0.69 -1.19 2.34; Zn -2.54 1.23 -0.61; O -2.92 -0.31 0.41; O -0.79 0.64 3.09; Zn -2.00 -0.93 2.52; O(X) 1.58 -1.29 2.84; O 2.85 -2.25 0.43; O 3.34 0.31 1.56; Si 2.62 -2.32 2.02; Zn 2.70 0.23 3.57; O -2.15 -2.92 2.76; O 2.04 -3.81 2.30; O 4.03 -2.05 2.81; O 2.43 -0.70 5.43; Zn 1.18 -2.21 5.60", "rates": {"25 °C": {"free_energy_of_reaction_eV": -0.59}, "400 °C": {"free_energy_of_reaction_eV": 0.08}, "900 °C": {"free_energy_of_reaction_eV": 0.94}}}, "doubts": ["Some of these results are doubtful; see the notes after them."], "notes_on_the_results": {"doubts": ["With the gas taken from the path's start, the film relaxes to a form 0.23 eV over its first, so energies over the bare film may be too high by as much."]}}, {"cell": 3, "atoms_M_and_X": [96, 46], "chosen_for": "a low top", "outcome": "The path has one saddle. The barrier counts from another minimum of the molecule's, which lies 0.05 eV under the path's start. The molecule rests on another atom than M, and the barrier includes its move from there, where it may split more easily. With the rest of the film held, the reacting atoms have no unstable vibration at the top, so their softest stands in for it, and any rate is rougher. M and X stay bonded in the products.", "over_the_free_gas_and_the_bare_film_eV": {"before the top": {"r²SCAN+rVV10": -1.11, "r²SCAN": -0.85, "rev-vdW-DF2": -0.87, "PBE0-D3(BJ)": -0.99}, "top": {"r²SCAN+rVV10": -0.83, "r²SCAN": -0.59, "rev-vdW-DF2": -0.53, "PBE0-D3(BJ)": -0.74}, "products": {"r²SCAN+rVV10": -1.02, "r²SCAN": -0.78, "rev-vdW-DF2": -0.73, "PBE0-D3(BJ)": -0.95}}, "barrier_eV": {"r²SCAN+rVV10": 0.27, "r²SCAN": 0.26, "rev-vdW-DF2": 0.34, "PBE0-D3(BJ)": 0.26}, "r²SCAN+rVV10": {"zero-point_energies_to_add_eV": {"before the top": 0.14, "top": 0.09, "products": 0.13}, "bare_film": {"M's_neighbours_Å": "O 1.87, O 1.93, O 2.04, O 2.13", "X's_neighbours_Å": "Si 1.64, Zn 1.93, Zn 2.14", "angles_at_X_from_M_degrees": [107, 117], "distances_Å": {"M–X": 1.93}, "Bader_charges": {"M": 1.31, "X": -1.47}, "gap_at_Γ_eV": {"r²SCAN+rVV10": 2.74, "PBE0-D3(BJ)": 4.85}}, "before the top": {"distances_Å": {"M–X": 1.91, "M–Y": 4.16, "Y–H": 0.98, "X–H": 3.85}, "Bader_charges": {"M": 1.31, "X": -1.48, "Y": -1.3, "H": 0.66}, "Y's_neighbours_Å": "H 0.98, H 0.99, Zn 2.03", "other_bonds_changed": {"made": {"Zn–O(Y)": 1}}, "gap_at_Γ_eV": {"r²SCAN+rVV10": 2.76, "PBE0-D3(BJ)": 4.88}}, "top": {"distances_Å": {"M–X": 1.97, "M–Y": 2.49, "Y–H": 1.67, "X–H": 0.99}, "Bader_charges": {"M": 1.35, "X": -1.47, "Y": -1.31, "H": 0.68}, "other_bonds_changed": {"made": {"Zn–O(Y)": 1}, "parted": {"O(X)–Zn": 1}}, "gap_at_Γ_eV": {"r²SCAN+rVV10": 2.79, "PBE0-D3(BJ)": 4.91}}, "products": {"distances_Å": {"M–X": 2.04, "M–Y": 2.01, "Y–H": 2.31, "X–H": 0.98}, "Bader_charges": {"M": 1.34, "X": -1.46, "Y": -1.28, "H": 0.66}, "Y's_neighbours_Å": "H 0.98, Zn 2.01, Zn 2.02, Zn 2.16", "other_bonds_changed": {"made": {"Zn–O(Y)": 2}, "parted": {"O(X)–Zn": 1, "O–Zn(M)": 1}}, "gap_at_Γ_eV": {"r²SCAN+rVV10": 2.81, "PBE0-D3(BJ)": 4.93}}, "atoms_about_M_at_the_top_Å": "Zn(M) 0.00 0.00 0.00; O 1.51 1.10 -0.12; O(X) -1.45 1.31 -0.23; O 0.13 -1.99 0.28; H(H) -1.72 0.95 -1.11; O -0.12 -0.11 2.29; O(Y) -1.27 -0.30 -2.12; Zn 1.03 -1.68 2.14; H -1.08 0.34 -2.83; Si -2.44 2.22 0.74; O -2.63 1.35 2.08; O -1.58 -2.83 -1.62; Zn -0.31 -2.08 -2.96; Zn -2.91 -1.36 -1.71; O -3.66 -0.77 0.00; O -1.74 3.65 0.90; O -0.18 1.81 -3.78; O -2.50 2.62 -2.56; O -3.88 2.43 0.05; O -0.51 -1.16 -4.75", "rates": {"25 °C": {"log10_prefactor_per_s": 13.5, "log10_rate_once_there_per_s": 8.8, "log10_rate_at_1_bar_per_s": 8.8, "its_range_over_the_methods": [7.6, 9.1], "free_energy_of_reaction_eV": -0.44}, "400 °C": {"log10_prefactor_per_s": 13.1, "log10_rate_once_there_per_s": 11.0, "log10_rate_at_1_bar_per_s": 10.1, "its_range_over_the_methods": [7.8, 10.1], "free_energy_of_reaction_eV": 0.19}, "900 °C": {"log10_prefactor_per_s": 13.0, "log10_rate_once_there_per_s": 11.8, "log10_rate_at_1_bar_per_s": 7.8, "its_range_over_the_methods": [6.5, 7.8], "free_energy_of_reaction_eV": 1.0}}}}, {"cell": 3, "atoms_M_and_X": [98, 44], "chosen_for": "low products", "outcome": "The path has one saddle. With the rest of the film held, the reacting atoms have no unstable vibration at the top, so their softest stands in for it, and any rate is rougher. The products' lowest form is 1.22 eV under the path's own end. By its atoms' positions, the film at the products is in another of this cell's known forms, which with no gas lies 0.22 eV under this bond's reference, so that energy counts from that form. The steps' energies, and any difference from the path's start or end, don't allow for that.", "over_the_free_gas_and_the_bare_film_eV": {"before the top": {"r²SCAN+rVV10": -1.11, "r²SCAN": -0.86, "rev-vdW-DF2": -0.87, "PBE0-D3(BJ)": -0.99}, "top": {"r²SCAN+rVV10": -0.39, "r²SCAN": -0.15, "rev-vdW-DF2": -0.07, "PBE0-D3(BJ)": -0.29}, "products": {"r²SCAN+rVV10": -1.41, "r²SCAN": -1.16, "rev-vdW-DF2": -1.14, "PBE0-D3(BJ)": -1.28}}, "barrier_eV": {"r²SCAN+rVV10": 0.72, "r²SCAN": 0.7, "rev-vdW-DF2": 0.8, "PBE0-D3(BJ)": 0.7}, "r²SCAN+rVV10": {"zero-point_energies_to_add_eV": {"before the top": 0.14, "top": 0.05, "products": 0.11}, "bare_film": {"M's_neighbours_Å": "O 1.94, O 1.98, O 2.09, O 2.14", "X's_neighbours_Å": "Si 1.64, Zn 1.95, Zn 2.09", "angles_at_X_from_M_degrees": [97, 137], "distances_Å": {"M–X": 2.09}, "Bader_charges": {"M": 1.39, "X": -1.47}, "gap_at_Γ_eV": {"r²SCAN+rVV10": 2.74, "PBE0-D3(BJ)": 4.85}}, "before the top": {"distances_Å": {"M–X": 2.21, "M–Y": 2.03, "Y–H": 0.98, "X–H": 2.6}, "Bader_charges": {"M": 1.4, "X": -1.48, "Y": -1.28, "H": 0.65}, "Y's_neighbours_Å": "H 0.98, H 0.99, Zn 2.03", "gap_at_Γ_eV": {"r²SCAN+rVV10": 2.76, "PBE0-D3(BJ)": 4.88}}, "top": {"distances_Å": {"M–X": 2.89, "M–Y": 1.92, "Y–H": 1.34, "X–H": 1.11}, "Bader_charges": {"M": 1.34, "X": -1.46, "Y": -1.27, "H": 0.65}, "gap_at_Γ_eV": {"r²SCAN+rVV10": 2.78, "PBE0-D3(BJ)": 4.9}}, "products": {"distances_Å": {"M–X": 3.0, "M–Y": 1.91, "Y–H": 4.46, "X–H": 1.02}, "Bader_charges": {"M": 1.34, "X": -1.45, "Y": -1.26, "H": 0.66}, "Y's_neighbours_Å": "H 0.97, Zn 1.91, Zn 1.96", "other_bonds_changed": {"made": {"O–Zn": 4, "Zn–O(Y)": 1}, "parted": {"O–Zn": 2}}, "gap_at_Γ_eV": {"r²SCAN+rVV10": 2.77, "PBE0-D3(BJ)": 4.88}}, "atoms_about_M_at_the_top_Å": "Zn(M) 0.00 0.00 0.00; O -1.45 -0.07 1.24; O(Y) 0.36 0.16 -1.88; O 0.87 1.54 0.85; O 0.97 -1.74 -0.35; H(H) -0.76 -0.54 -2.10; H 0.54 1.02 -2.27; O(X) -1.62 -1.23 -2.05; O -2.16 1.67 -1.02; Si 1.45 -2.31 1.08; Zn 2.09 -1.33 -1.90; Zn -3.08 0.09 -1.74; Si -1.35 -2.31 -3.29; O 2.19 -0.59 -3.77; O -0.25 -1.58 -4.24; O -0.85 -3.76 -2.76; O -2.97 0.58 -3.68; O -2.71 -2.43 -4.15", "rates": {"25 °C": {"log10_prefactor_per_s": 13.8, "log10_rate_once_there_per_s": 1.7, "log10_rate_at_1_bar_per_s": 1.7, "its_range_over_the_methods": [0.3, 1.9], "free_energy_of_reaction_eV": -0.84}, "400 °C": {"log10_prefactor_per_s": 13.0, "log10_rate_once_there_per_s": 7.6, "log10_rate_at_1_bar_per_s": 6.8, "its_range_over_the_methods": [4.5, 6.8], "free_energy_of_reaction_eV": -0.19}, "900 °C": {"log10_prefactor_per_s": 12.8, "log10_rate_once_there_per_s": 9.7, "log10_rate_at_1_bar_per_s": 5.8, "its_range_over_the_methods": [4.4, 5.8], "free_energy_of_reaction_eV": 0.64}}}, "doubts": ["Some of these results are doubtful; see the notes after them."], "notes_on_the_results": {"doubts": ["The path's own end is only 0.00 eV under its top, so the way on to the products' lowest form may pass higher."]}}], "run_times": ["r²SCAN+rVV10 relaxation of the film alone, in VASP, 3 runs (112 atoms): 537 to 803 s each on 16 vCPUs (AMD EPYC, Intel Xeon).", "a search for the reaction's paths with the learned potential PET-MAD and D3(BJ), 3 runs (115 atoms): 7,687 to 9,330 s each on 8 vCPUs (AMD EPYC).", "r²SCAN+rVV10 search for the saddle and its two sides, in VASP, with the learned potential PET-MAD choosing the steps, 6 runs (115 atoms): 1,796 to 9,967 s each on 16 vCPUs (AMD EPYC, Intel Xeon).", "r²SCAN+rVV10 relaxation of the products, in VASP, with the learned potential PET-MAD choosing the steps, 6 runs (115 atoms): 354 to 937 s each on 16 vCPUs (AMD EPYC, Intel Xeon).", "r²SCAN+rVV10 relaxation of the film once the gas is taken out, in VASP, with the learned potential PET-MAD choosing the steps, 8 runs (112 atoms): 880 to 2,685 s each on 16 vCPUs (AMD EPYC, Intel Xeon).", "single points in r²SCAN+rVV10, then rev-vdW-DF2, then r²SCAN, then PBE0-D3(BJ), in VASP, 21 runs (3 to 115 atoms): 158 to 5,035 s each on 16 vCPUs (AMD EPYC, Intel Xeon).", "r²SCAN+rVV10 vibrations of the reacting atoms, by finite differences, in VASP, 22 runs (112 to 115 atoms): 1,262 to 5,157 s each on 16 vCPUs (AMD EPYC, Intel Xeon).", "r²SCAN+rVV10 single points with no spin, opposed spins and as a triplet, in VASP, 11 runs (115 atoms): 972 to 3,789 s each on 16 vCPUs (AMD EPYC, Intel Xeon).", "a search for the molecule's other poses with the learned potential PET-MAD and D3(BJ), 5 runs (115 atoms): 112 to 196 s each on 4 vCPUs (AMD EPYC).", "r²SCAN+rVV10 relaxation of the intact molecule, in VASP, with the learned potential PET-MAD choosing the steps (115 atoms): 1,003 s on 16 vCPUs (AMD EPYC).", "r²SCAN+rVV10 relaxation and vibrations of the free gas, in VASP (3 atoms): 507 s on 16 vCPUs (Intel Xeon)."]}